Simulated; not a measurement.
{"material": "amorphous Al₄₉La₃₄Ba₁₇ oxide", "family": "amorphous high-κ oxides", "design": {"base": "Al", "second": "Ba", "second_percent": 17, "third": "La", "third_percent": 34, "fourth": null, "fourth_percent": 0, "nitrogen": 0}, "nominal_atomic_percent": {"Al": 20.29, "Ba": 7.04, "La": 14.08, "O": 58.59}, "method": "One cell of this glass, which learned potentials quenched from the melt and DFT then relaxed. One cell's values scatter about the glass's. Springs kept the hot anions from pairing. So fast a quench leaves more disorder than a real glass has, and the composition may really crystallise or unmix. VASP then calculated the cells in r²SCAN+rVV10 at one k-point, without spin. A cell counts as relaxed if no force is over 0.15 eV/Å. A learned potential proposes how the ions follow a strain or a field, and directions in which it slides are pinned. That can leave one cell's modulus a fifth too high. The moduli are Voigt's averages, an upper bound. Neighbours are counted within 1.32 times the cation's usual distance to its three nearest anions, and their means are over the cations. The mean bond length averages each kind of bond's median. The formation energy is from the elements' crystals and molecules, whose runs had their own cutoff and k-meshes, with no correction. The electrons' responses are plain r²SCAN's. The spectrum is of independent electrons on a finer mesh, with the empty bands raised by HSE06's shift. Tauc's line is fitted where α is 30,000 to 200,000 per cm, and no gap is given where it ends well below the cells' lowest transitions. The index is at 633 nm, from ε∞ in a finite field, with that spectrum's dispersion.", "check_against_measurements": {"summary": "Against measurements on dense films and bulk glasses of oxides and oxynitrides, this method's mean error, and its root-mean-square error in a change, were: density 1% low and 5% (45 cases); Young's modulus 18% low and 21% (29 cases); index 1% high and 3% (34 cases); dielectric constant κ 3% low and 37% (76 cases); Tauc gap 13% low and 23% (31 cases, and 1 with no value). Over amorphous materials of all sorts, they were 1% high and 2% for 50 bond lengths, and 1% high and 13% for 53 coordination numbers. No formation energy or thermal conductivity was compared.", "properties": {"density": {"bar": "met", "least_change_taken_as_resolved": "12%"}, "Young's modulus": {"bar": "missed, with an error in a change of 21% (23% among films), against a bar of 11% and 64% for predicting no change", "least_change_taken_as_resolved": "26%"}, "refractive index": {"bar": "missed, with an error in a change of 4.1% among films, against a bar of 3.5% and 19% for predicting no change", "least_change_taken_as_resolved": "7%"}, "dielectric constant κ": {"bar": "missed, with an error in a change of 37% (45% among films), against a bar of 15% and 90% for predicting no change", "least_change_taken_as_resolved": "57%"}, "Tauc gap": {"bar": "missed, with an error in a change of 23%, against a bar of 9% and 39% for predicting no change", "least_change_taken_as_resolved": "26%"}, "mean bond length": {"bar": "missed, with an error in a change of 2.7% among films, against a bar of 2% and 22% for predicting no change", "least_change_taken_as_resolved": "4%"}, "mean coordination number": {"bar": "missed, with an error in a change of 13% (15% among films), against a bar of 10% and 69% for predicting no change", "least_change_taken_as_resolved": "17%"}}}, "known_limit": "In the comparison with measurements, five of nine films with much La or Zr had a calculated κ of 1.6 to 1.8 times the measured one, though two of LaLuO₃ had a third too little. So a rise in κ that comes from adding either may not be real.", "atoms_in_the_cell": {"Al": 20, "Ba": 7, "La": 14, "O": 58}, "density_g_per_cm3": 4.803, "youngs_modulus_gpa": 89.108, "mean_coordination": 5.78, "mean_bond_length_angstrom": 2.315, "formation_energy_ev_per_atom": -3.431, "static_dielectric_constant": 14.353, "refractive_index": 1.838, "tauc_gap_ev": 5.451, "bulk_modulus_gpa": 77.495, "shear_modulus_gpa": 34.054, "electronic_dielectric_constant": 3.299, "hse06_gap_between_levels_at_gamma_ev": 4.877, "failures": [], "structure_from_the_learned_potential": {"cubic_cell_side_angstrom": 11.528, "positions_angstrom": {"Al": [[6.551, 4.478, 4.445], [1.883, 7.435, 2.139], [7.298, 11.271, 9.251], [11.485, 5.403, 2.587], [9.464, 11.419, 2.259], [9.498, 9.221, 4.418], [1.28, 5.605, 11.469], [2.7, 10.267, 1.614], [3.197, 9.109, 4.418], [5.282, 7.922, 9.646], [7.576, 0.203, 4.747], [1.127, 3.441, 4.818], [4.003, 3.684, 6.676], [1.039, 0.004, 10.705], [7.832, 7.205, 3.012], [0.5, 8.573, 6.287], [9.639, 1.11, 11.032], [8.25, 7.443, 9.142], [5.546, 2.09, 8.544], [3.062, 5.603, 9.14]], "Ba": [[4.304, 2.036, 3.869], [0.95, 2.297, 1.566], [2.789, 6.307, 5.678], [0.091, 0.391, 5.043], [5.056, 6.544, 1.388], [4.13, 10.943, 6.984], [1.247, 2.474, 8.471]], "La": [[9.026, 5.061, 0.425], [6.293, 4.921, 9.497], [2.052, 8.692, 9.676], [9.021, 2.764, 3.585], [7.128, 8.457, 6.401], [5.548, 10.429, 2.951], [10.829, 8.641, 0.695], [9.134, 2.516, 7.365], [10.182, 10.323, 8.413], [4.386, 0.027, 10.83], [6.575, 2.306, 0.794], [9.97, 5.55, 5.461], [7.648, 9.279, 0.428], [11.151, 6.389, 8.529]], "O": [[1.114, 4.846, 3.766], [7.764, 9.978, 8.138], [8.773, 7.141, 1.485], [1.634, 8.936, 1.243], [4.214, 6.555, 10.069], [8.701, 1.304, 5.434], [4.128, 4.764, 8.043], [9.061, 7.442, 7.537], [10.951, 3.161, 5.22], [2.481, 6.178, 1.078], [1.915, 4.664, 10.118], [6.753, 8.532, 2.513], [2.038, 9.168, 5.713], [9.16, 8.535, 10.221], [6.906, 3.128, 8.175], [4.331, 9.309, 9.205], [2.292, 3.747, 6.146], [6.515, 7.323, 8.477], [0.189, 7.126, 2.465], [4.941, 0.945, 1.601], [11.396, 1.326, 10.722], [5.003, 4.232, 5.326], [5.866, 0.388, 8.525], [9.471, 11.172, 0.527], [2.083, 6.753, 8.289], [7.855, 0.325, 2.918], [5.204, 2.426, 10.255], [1.763, 2.055, 3.974], [2.027, 0.071, 0.666], [0.424, 7.003, 10.775], [6.743, 4.605, 0.238], [9.86, 4.917, 3.023], [8.562, 5.811, 9.794], [6.711, 11.107, 10.912], [4.806, 9.084, 5.146], [8.047, 4.222, 5.388], [3.02, 7.671, 3.423], [4.221, 2.1, 7.347], [0.258, 6.854, 6.119], [4.264, 9.813, 0.944], [8.078, 10.08, 5.041], [0.195, 10.028, 10.476], [10.711, 9.512, 5.631], [8.964, 2.509, 0.375], [10.557, 1.131, 2.77], [6.351, 7.806, 11.004], [6.678, 6.012, 3.59], [0.084, 4.732, 0.923], [5.848, 0.288, 4.913], [2.297, 0.056, 9.47], [6.637, 3.238, 3.137], [10.531, 4.381, 7.71], [3.046, 10.511, 3.341], [0.406, 8.848, 8.021], [9.922, 9.816, 2.832], [8.806, 7.597, 4.457], [10.936, 0.843, 7.529], [8.786, 0.731, 9.485]]}}, "structure_relaxed_by_dft": {"cubic_cell_side_angstrom": 11.478, "positions_angstrom": {"Al": [[6.529, 4.537, 4.433], [1.889, 7.302, 2.14], [7.269, 11.297, 9.467], [11.384, 5.316, 2.536], [9.44, 11.332, 2.289], [9.458, 9.166, 4.504], [1.301, 5.491, 11.432], [2.722, 10.135, 1.562], [3.219, 9.026, 4.374], [5.222, 7.949, 9.403], [7.52, 0.089, 4.799], [1.12, 3.389, 4.822], [4.012, 3.683, 6.656], [1.019, 0.039, 10.628], [7.87, 7.191, 2.924], [0.515, 8.581, 6.285], [9.603, 1.136, 11.057], [8.013, 7.762, 9.088], [5.57, 2.07, 8.499], [3.042, 5.585, 9.135]], "Ba": [[4.318, 2.074, 3.928], [1.059, 2.247, 1.578], [2.707, 6.279, 5.726], [0.108, 0.38, 5.043], [5.057, 6.597, 1.254], [4.156, 10.867, 6.944], [1.232, 2.543, 8.448]], "La": [[9.002, 5.071, 0.258], [6.31, 5.019, 9.33], [2.028, 8.602, 9.682], [8.936, 2.708, 3.563], [6.861, 7.912, 5.894], [5.562, 10.482, 2.791], [10.815, 8.581, 0.703], [9.13, 2.515, 7.34], [10.099, 10.253, 8.383], [4.293, 0.084, 10.753], [6.478, 2.373, 0.741], [10.05, 5.459, 5.392], [7.675, 9.251, 0.273], [10.815, 6.521, 8.566]], "O": [[1.006, 4.81, 3.803], [7.704, 9.686, 8.963], [8.739, 7.068, 1.4], [1.71, 8.776, 1.174], [4.175, 6.632, 10.023], [8.623, 1.232, 5.456], [4.098, 4.764, 8.015], [8.921, 7.67, 7.497], [10.896, 3.087, 5.237], [2.508, 6.021, 1.119], [2.017, 4.555, 10.137], [6.807, 8.538, 2.404], [2.057, 9.151, 5.675], [9.382, 8.294, 10.271], [6.922, 3.124, 8.175], [4.253, 9.369, 9.184], [2.299, 3.704, 6.125], [6.249, 7.321, 8.083], [0.186, 7.029, 2.427], [4.819, 1.026, 1.604], [11.345, 1.367, 10.748], [4.994, 4.321, 5.327], [5.942, 0.365, 8.507], [9.438, 11.094, 0.55], [2.015, 6.705, 8.302], [7.834, 0.262, 2.973], [5.123, 2.377, 10.19], [1.785, 2.019, 3.983], [2.034, 11.465, 0.628], [0.438, 6.885, 10.761], [6.711, 4.681, 0.154], [9.756, 4.84, 2.955], [8.444, 5.912, 9.575], [6.669, 11.299, 11.134], [4.817, 8.909, 5.125], [8.015, 4.253, 5.372], [3.017, 7.572, 3.42], [4.3, 2.082, 7.251], [0.218, 6.879, 6.094], [4.3, 9.718, 0.877], [7.963, 9.9, 5.151], [0.194, 10.012, 10.41], [10.668, 9.538, 5.685], [8.874, 2.512, 0.443], [10.523, 1.128, 2.749], [6.554, 7.738, 10.539], [6.645, 6.174, 3.742], [0.08, 4.619, 0.901], [5.787, 0.224, 4.871], [2.271, 0.218, 9.407], [6.581, 3.342, 3.098], [10.481, 4.414, 7.707], [3.09, 10.404, 3.277], [0.419, 8.851, 8.01], [9.908, 9.763, 2.912], [8.871, 7.513, 4.362], [10.874, 0.828, 7.537], [8.76, 0.785, 9.505]]}}, "run_times": ["melt and quench on the learned potential PET-MAD-S 1.6 (with VASP's single points, to correct its pressure), 6 runs (99 atoms): 3,265 to 5,814 s each on 4 vCPUs (Intel Xeon).", "r²SCAN+rVV10 relaxation in VASP, 6 runs (99 atoms): 350 to 1,451 s each on 16 vCPUs (AMD EPYC, Intel Xeon).", "r²SCAN response to a field in VASP, 4 runs (99 atoms): 1,360 to 2,567 s each on 16 vCPUs (AMD EPYC, Intel Xeon).", "r²SCAN+rVV10 force constants in VASP, 4 runs (99 atoms): 725 to 2,033 s each on 16 vCPUs (AMD EPYC, Intel Xeon).", "r²SCAN+rVV10 elastic constants in VASP, 6 runs (99 atoms): 1,333 to 1,733 s each on 16 vCPUs (AMD EPYC, Intel Xeon).", "HSE06 levels in VASP, 4 runs (99 atoms): 286 to 459 s each on 16 vCPUs (AMD EPYC).", "r²SCAN optical spectrum in VASP, 4 runs (99 atoms): 929 to 1,384 s each on 16 vCPUs (AMD EPYC)."]}